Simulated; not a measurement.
{"formula": "YIrGe", "space_group": "Pnma", "property": "Bader charges", "method": {"name": "r²SCAN, with Bader's analysis of the density", "program": "our DFT code", "known_error": "In our tests on over 100 crystals, our DFT code's and VASP's mean charges of an element differed by 0.01 e in the median, and by about 0.3 e at most, in perchlorates, where our DFT code's match a calculation with all the electrons."}, "notes": ["A Bader charge is not an oxidation state: in a salt it's usually smaller, and in an alloy it also counts how the atoms share the space.", "Our own script averages the atoms' charges, and gives any maximum of the density on a bond between two like atoms of a non-metal or metalloid to those atoms.", "Electrons between the atoms, as in an electride, count as an atom's unless the density has a maximum there.", "The values leave out spin–orbit coupling."], "structure": {"cell": {"a": 6.872, "b": 4.289, "c": 7.6}, "sites": [["Y", "4c", 0.0049, 0.25, 0.1919], ["Ir", "4c", 0.1597, 0.25, 0.5648], ["Ge", "4c", 0.2936, 0.25, 0.89]], "relaxed_in": "r²SCAN", "starting_structure": "a calculated one from the Materials Project"}, "values": {"mean_charges_e": {"Y": 1.72, "Ir": -1.47, "Ge": -0.25}, "mean_basin_volumes_Å3": {"Y": 14.5, "Ir": 24.2, "Ge": 17.3}}, "ground_state": {"method": "r²SCAN", "program": "our DFT code", "energy_above_hull_meV_per_atom": 0, "magnetic_order": "none"}, "run_times": {"this_property": ["Our DFT code, r²SCAN single point with Bader charges (12 atoms, 400 k-points): 14 s on 16 vCPUs (AMD EPYC)."]}}